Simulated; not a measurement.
{"formula": "Ca2Pd2AgAu5", "space_group": "P4/mbm", "property": "plasma frequency and Fermi velocity", "method": {"name": "r²SCAN", "program": "The DFT code and BoltzTraP2 26.3.1", "known_error": "In our tests on 28 metals, its plasma frequencies missed the measured ones by 13% in the median and were mostly too high, most of all in the magnets Fe and FeSn, at 1.7 and 2.6 times the measured."}, "notes": ["BoltzTraP2 interpolated the bands from 960 irreducible k-points. The sums over the Fermi surface are at 300 K, without spin–orbit coupling. The plasma frequency is Drude's, unscreened. All electrons are taken to have one mean free path λ, which isn't calculated. Correlations that make electrons heavier are left out."], "values": {"plasma_frequency_eV": 4.55, "rms_fermi_velocity_1e5_m_per_s": 7.8, "resistivity_times_mean_free_path_1e-16_ohm_m2": 20.0, "lowest_plasma_frequency_eV": 4.06, "highest_plasma_frequency_eV": 4.78, "resistivity_times_mean_free_path_along_best_axis_1e-16_ohm_m2": 18.8, "resistivity_times_mean_free_path_along_worst_axis_1e-16_ohm_m2": 22.9}, "structure": {"cell": {"a": 9.567, "c": 4.234}, "sites": [["Ca", "4g", 0.1734, 0.6734, 0], ["Pd", "4g", 0.3744, 0.8744, 0], ["Ag", "2a", 0, 0, 0], ["Au", "2c", 0, 0.5, 0.5], ["Au", "8j", 0.0638, 0.2009, 0.5]], "relaxed_in": "r²SCAN", "starting_structure": "a calculated one from the Alexandria database"}, "ground_state": {"method": "r²SCAN", "program": "dft", "energy_above_hull_meV_per_atom": 20, "magnetic_order": "none"}, "notes_on_the_results": {"notes": ["The plasma frequency is 4.78 eV in the ab plane and 4.06 along c, with a root mean square of 4.55. On their own k-mesh, these sums have 0.25 states per eV and atom at the Fermi level.", "The resistivity times λ is 18.8 × 10⁻¹⁶ Ω m² in the ab plane and 22.9 along c, with a harmonic mean of 20.0."]}, "run_times": {"this_property": ["r²SCAN single point with band energies, 10 runs (20 atoms, 108 k-points): from 25 s (bands at 33 k-points) to 2.4 min (bands at 320 k-points) on 16 vCPUs (Intel Xeon), summing to 16 min.", "BoltzTraP2, band interpolation and Boltzmann transport, 5 runs (20 atoms): from 4 s (7 bands, 33 irreducible k-points) to 13 s (8 bands, 396 irreducible k-points) on 4 vCPUs (AMD EPYC), summing to 44 s.", "Together these used 4.2 vCPU-hours."]}}